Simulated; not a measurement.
{"material": "amorphous SiO₂/largely crystalline HfO₂ with an oxide layer of Pm", "family": "dipole layers between amorphous silica and largely crystalline hafnia", "design": {"dopant": "Pm", "codopant": null, "share": 50}, "added_cations_1e14_per_cm2": {"Pm": 7.26}, "method": "Learned potentials made this structure. NEP89 quenched the two films, and PET-MAD relaxed them, and then, with every mass set to 25 u, melted the middle of the stack at 5000 K, held it at 3200 K for 4.5 ps, cooled it to 1400 K in 9 ps and then to 100 K, and relaxed it. r²SCAN in our DFT code at 500 eV (PAW, Γ point, dipole correction) then relaxed it for up to 12 steps, towards 0.12 eV/Å. Atoms tagged 0 stayed where the potentials put them, and those tagged 2 moved as one body. The undoped stacks' and crystalline oxides' values were calculated beforehand in our DFT code, with the same PAW files. A threshold shift is the vacuum step of a blank, which is the same stack with a layer of HfO₂, less this stack's. The learned potential is poor for open 4f shells, so it melted La in place of Pm, and only the DFT relaxation tells the two apart. There Pm is trivalent, with its 4f electrons held in the core, so their levels are left out of the gap.", "check_against_measurements": "This method missed its check: for six elements, differences between mean shifts were 0.32 V off, where 0.25 was allowed and predicting no change gives 0.44. That supports a large change's direction, and not its size. The other quantities are unchecked. No measured shift was compared for Pm.", "limits": "There is no silicon channel, gate metal or fixed charge, and the layer was put at the interface by hand. The potentials have no explicit long-range electrostatics. PET-MAD's energies favour large dipoles more than r²SCAN's do, so it probably exaggerates differences between layers. The slab's free faces can set its gap. The melt's height is fixed by an assumed volume for each oxide, which the added thickness mostly repeats.", "note": "This is one small glass. Its step scatters from glass to glass by 0.6 to 1.2 V, depending on the layer, so only the mean of many is a prediction. A state's shares are as our DFT code divides it among the atoms, and another division would give other shares.", "caution": "Some of these results are doubtful; see the notes after them.", "zero_of_the_shifts": "The blank only adds HfO₂ to HfO₂, which should shift nothing, yet its vacuum step lies 0.26 ± 0.05 V from that of the stack with no layer, for an unknown cause. So the zero of these shifts is unsure by about that much, and those from the blank were mostly more negative than the measured ones.", "threshold_shift_of_all_cells_V": {"mean": -0.532, "standard_error": 0.08, "cells": 127, "mean_from_the_stack_with_no_layer": -0.267}, "r2SCAN": {"vacuum_step_hafnia_less_silica_eV": -0.547, "slab_gap_eV": 3.995, "highest_filled_state_shares": {"O": 0.95, "Si": 0.0, "Hf": 0.05, "Pm": 0.0}, "lowest_empty_state_shares": {"O": 0.57, "Si": 0.04, "Hf": 0.15, "Pm": 0.24}, "threshold_shift_V": -1.098, "largest_force_left_eV_per_angstrom": 0.081, "dopants": {"Pm": {"effective_coordination_number": 5.31, "oxygen_bond_angstrom": 2.36, "share_of_its_oxygens_on_Si": 0.45, "share_of_its_oxygens_on_Hf": 0.58}}, "Si_O_Si_bridges": 40, "oxygens_on_one_Si": 16, "O_O_bonds": 0}, "structure_from_the_learned_potentials": {"cell_angstrom": [10.5, 10.5, 29.0], "elements": "O O O O O O Si Si Si O O O Si O Si Si Si Si O O O O O Si O O O Si O O Si O O O Si O O O Si O O Si O O O O O Si Si O Si O O O O O Si O O Si O Si O Si Si Si O O Si O O O O Hf Hf O Hf Hf O O Hf O O O Hf O O O O O O O Hf O Hf O O O O O Hf Hf O O O Hf Hf Hf O Hf O Hf O O O Hf O Hf O O O O O Hf O O O O O Hf O O Hf O Hf O O O Hf O O Hf Hf O Pm O O Pm O O Pm Pm O O Pm Pm O O Pm O O O O Pm", "tags": "11001100000011010001100001110101101101101100000100001011100001010101011112222112122221212122212121222122211211112112121221211112221211111111221211111111111111111111", "positions_angstrom": [[0.858, 5.74, 11.894], [3.141, 9.246, 12.335], [2.245, 6.961, 5.891], [9.739, 0.756, 5.104], [1.557, 0.954, 11.021], [7.324, 10.358, 9.887], [4.377, 3.445, 6.672], [8.325, 4.834, 6.452], [2.793, 5.748, 6.819], [3.972, 4.904, 6.04], [1.731, 2.239, 8.742], [9.006, 8.667, 5.432], [4.7, 0.416, 15.996], [5.64, 8.242, 12.26], [6.05, 4.673, 8.68], [7.891, 0.781, 11.076], [5.438, 9.182, 6.508], [8.047, 7.608, 6.229], [8.058, 1.578, 6.875], [0.449, 4.563, 14.601], [3.938, 7.953, 10.227], [2.16, 9.079, 7.641], [0.265, 2.458, 6.681], [9.608, 6.411, 8.463], [4.755, 3.789, 8.232], [7.171, 4.081, 9.676], [3.161, 5.548, 10.636], [0.237, 0.048, 10.99], [3.973, 8.956, 5.833], [8.866, 4.283, 11.77], [6.451, 1.424, 6.753], [7.17, 2.233, 11.393], [9.762, 7.907, 15.133], [10.213, 9.863, 7.311], [9.723, 5.693, 11.581], [1.374, 3.545, 10.9], [1.187, 9.284, 5.234], [5.503, 5.991, 9.433], [9.175, 8.939, 16.267], [9.506, 5.06, 7.565], [9.47, 6.122, 10.039], [2.158, 4.743, 11.623], [5.422, 9.258, 8.152], [1.712, 4.614, 7.291], [3.032, 2.526, 6.558], [6.487, 8.022, 6.102], [5.645, 2.652, 6.04], [3.97, 6.499, 9.601], [9.346, 2.083, 6.015], [3.34, 6.514, 8.132], [2.411, 8.58, 6.106], [6.914, 4.845, 7.299], [3.262, 1.174, 15.534], [8.411, 7.38, 7.838], [0.437, 9.446, 9.798], [7.687, 0.187, 12.559], [2.19, 2.26, 10.304], [0.404, 7.352, 8.235], [8.251, 6.157, 5.516], [1.647, 2.975, 7.313], [6.047, 0.08, 5.949], [4.414, 8.955, 11.426], [5.942, 1.275, 8.286], [7.362, 3.864, 11.248], [10.173, 9.781, 5.69], [5.83, 10.421, 9.21], [8.738, 3.546, 5.531], [4.9, 10.305, 10.547], [0.667, 8.96, 8.255], [6.169, 4.407, 12.165], [10.434, 9.907, 12.443], [7.165, 5.168, 16.956], [5.48, 4.261, 20.251], [2.022, 4.419, 22.364], [9.02, 4.412, 22.37], [0.271, 0.277, 22.072], [0.276, 7.002, 23.465], [1.211, 1.989, 20.225], [6.368, 6.533, 19.013], [7.274, 5.528, 22.085], [3.289, 7.899, 16.098], [7.274, 0.279, 22.079], [5.525, 5.858, 23.896], [0.255, 2.999, 21.881], [3.772, 1.749, 23.465], [0.109, 1.657, 15.812], [2.021, 0.609, 23.882], [3.319, 5.802, 19.255], [5.519, 3.047, 23.849], [1.782, 10.493, 20.261], [2.031, 8.302, 23.828], [3.79, 8.251, 21.876], [0.267, 1.75, 23.464], [4.614, 8.029, 17.811], [3.78, 7.004, 23.464], [8.551, 10.107, 15.278], [9.026, 8.299, 23.842], [4.824, 0.505, 17.608], [2.026, 5.862, 23.888], [2.014, 3.049, 23.831], [5.526, 9.664, 22.36], [1.366, 5.541, 18.468], [9.022, 0.604, 23.89], [3.775, 0.279, 22.07], [5.53, 8.3, 23.84], [7.027, 4.424, 18.999], [4.359, 7.46, 19.757], [5.525, 4.413, 22.372], [2.42, 3.959, 17.601], [3.737, 10.388, 19.165], [3.149, 1.845, 19.447], [6.337, 3.19, 16.171], [5.517, 0.604, 23.887], [8.084, 8.13, 17.208], [8.639, 4.868, 20.034], [7.27, 1.75, 23.472], [10.214, 4.632, 17.459], [9.021, 9.663, 22.362], [9.184, 6.752, 12.65], [9.029, 5.857, 23.894], [3.78, 3.0, 21.883], [4.653, 6.352, 15.931], [3.778, 5.526, 22.08], [1.553, 0.275, 16.144], [2.666, 8.393, 19.539], [1.91, 6.586, 16.86], [7.752, 2.768, 17.975], [9.013, 3.047, 23.847], [7.268, 2.997, 21.886], [2.024, 9.668, 22.356], [6.966, 6.988, 14.861], [0.272, 5.525, 22.079], [3.778, 3.76, 19.182], [5.207, 9.414, 20.165], [6.284, 7.026, 16.911], [9.447, 9.418, 20.064], [4.681, 9.371, 15.492], [5.212, 3.568, 17.767], [9.6, 2.795, 17.266], [1.8, 4.002, 20.171], [0.27, 8.25, 21.879], [7.278, 7.004, 23.471], [0.691, 9.087, 19.095], [7.28, 8.248, 21.881], [1.318, 8.074, 13.151], [0.077, 1.822, 18.709], [1.829, 9.174, 15.121], [8.466, 7.329, 19.888], [3.066, 4.295, 12.891], [5.187, 3.906, 14.7], [9.208, 5.626, 15.315], [7.833, 8.537, 13.388], [2.936, 6.88, 14.271], [5.882, 1.356, 15.326], [2.518, 4.572, 15.381], [5.104, 6.167, 13.574], [10.355, 9.588, 17.202], [2.316, 9.94, 17.717], [4.773, 2.488, 12.776], [3.704, 2.409, 10.799], [9.454, 1.06, 10.754], [8.318, 3.11, 15.428], [0.208, 7.139, 19.058], [9.122, 1.478, 14.034]]}, "structure_after_r2SCAN": {"cell_angstrom": [10.5, 10.5, 29.0], "elements": "O O O O O O Si Si Si O O O Si O Si Si Si Si O O O O O Si O O O Si O O Si O O O Si O O O Si O O Si O O O O O Si Si O Si O O O O O Si O O Si O Si O Si Si Si O O Si O O O O Hf Hf O Hf Hf O O Hf O O O Hf O O O O O O O Hf O Hf O O O O O Hf Hf O O O Hf Hf Hf O Hf O Hf O O O Hf O Hf O O O O O Hf O O O O O Hf O O Hf O Hf O O O Hf O O Hf Hf O Pm O O Pm O O Pm Pm O O Pm Pm O O Pm O O O O Pm", "tags": "11001100000011010001100001110101101101101100000100001011100001010101011112222112122221212122212121222122211211112112121221211112221211111111221211111111111111111111", "positions_angstrom": [[0.887, 5.82, 11.76], [3.026, 9.162, 12.189], [2.245, 6.961, 5.891], [9.739, 0.756, 5.104], [1.526, 0.983, 11.034], [7.342, 10.373, 9.797], [4.377, 3.445, 6.672], [8.325, 4.834, 6.452], [2.793, 5.748, 6.819], [3.972, 4.904, 6.04], [1.731, 2.239, 8.742], [9.006, 8.667, 5.432], [4.701, 0.47, 15.625], [5.601, 8.21, 12.235], [6.05, 4.673, 8.68], [7.878, 0.758, 11.021], [5.438, 9.182, 6.508], [8.047, 7.608, 6.229], [8.058, 1.578, 6.875], [0.458, 4.825, 14.323], [3.999, 7.991, 10.13], [2.16, 9.079, 7.641], [0.265, 2.458, 6.681], [9.608, 6.411, 8.463], [4.755, 3.789, 8.232], [7.148, 4.019, 9.668], [3.227, 5.578, 10.628], [0.227, 0.054, 10.988], [3.973, 8.956, 5.833], [8.881, 4.286, 11.738], [6.451, 1.424, 6.753], [7.209, 2.218, 11.466], [9.731, 7.877, 14.952], [10.213, 9.863, 7.311], [9.741, 5.688, 11.545], [1.381, 3.581, 10.86], [1.187, 9.284, 5.234], [5.542, 6.01, 9.405], [9.155, 8.904, 16.084], [9.506, 5.06, 7.565], [9.428, 6.117, 10.018], [2.172, 4.782, 11.565], [5.422, 9.258, 8.152], [1.712, 4.614, 7.291], [3.032, 2.526, 6.558], [6.487, 8.022, 6.102], [5.645, 2.652, 6.04], [4.01, 6.523, 9.576], [9.346, 2.083, 6.015], [3.34, 6.514, 8.132], [2.411, 8.58, 6.106], [6.914, 4.845, 7.299], [3.249, 1.192, 15.173], [8.411, 7.38, 7.838], [0.436, 9.456, 9.789], [7.636, 0.05, 12.431], [2.188, 2.266, 10.308], [0.404, 7.352, 8.235], [8.251, 6.157, 5.516], [1.647, 2.975, 7.313], [6.047, 0.08, 5.949], [4.381, 8.943, 11.394], [5.942, 1.275, 8.286], [7.374, 3.848, 11.245], [10.173, 9.781, 5.69], [5.816, 10.422, 9.206], [8.738, 3.546, 5.531], [4.925, 10.308, 10.564], [0.667, 8.96, 8.255], [6.18, 4.432, 12.137], [10.39, 9.878, 12.416], [7.159, 5.168, 16.691], [5.495, 4.275, 19.932], [2.071, 4.43, 22.004], [9.068, 4.424, 22.01], [0.319, 0.288, 21.712], [0.324, 7.013, 23.105], [1.254, 1.966, 19.876], [6.363, 6.534, 18.751], [7.322, 5.539, 21.725], [3.262, 8.012, 15.891], [7.322, 0.29, 21.719], [5.573, 5.87, 23.536], [0.303, 3.01, 21.521], [3.82, 1.76, 23.105], [0.046, 1.618, 15.47], [2.069, 0.62, 23.522], [3.345, 5.796, 18.924], [5.568, 3.058, 23.49], [1.819, 10.474, 19.886], [2.079, 8.313, 23.468], [3.838, 8.262, 21.517], [0.315, 1.762, 23.104], [4.633, 8.137, 17.571], [3.829, 7.015, 23.105], [8.395, 10.002, 15.117], [9.074, 8.311, 23.482], [4.867, 0.589, 17.23], [2.075, 5.874, 23.528], [2.062, 3.06, 23.471], [5.574, 9.675, 22.001], [1.356, 5.54, 18.196], [9.07, 0.615, 23.53], [3.823, 0.29, 21.71], [5.579, 8.312, 23.48], [7.064, 4.419, 18.726], [4.338, 7.451, 19.496], [5.574, 4.424, 22.013], [2.419, 3.99, 17.274], [3.792, 10.37, 18.773], [3.172, 1.829, 19.082], [6.34, 3.236, 15.915], [5.565, 0.615, 23.528], [8.111, 8.081, 17.067], [8.692, 4.935, 19.694], [7.318, 1.761, 23.112], [10.214, 4.663, 17.114], [9.07, 9.674, 22.003], [9.194, 6.772, 12.579], [9.077, 5.868, 23.534], [3.828, 3.011, 21.524], [4.61, 6.419, 15.749], [3.826, 5.537, 21.72], [1.546, 0.311, 15.855], [2.636, 8.336, 19.246], [1.909, 6.655, 16.637], [7.804, 2.776, 17.686], [9.061, 3.058, 23.488], [7.316, 3.008, 21.527], [2.072, 9.679, 21.997], [6.944, 6.955, 14.664], [0.32, 5.536, 21.719], [3.795, 3.76, 18.857], [5.229, 9.435, 19.83], [6.258, 7.042, 16.692], [9.437, 9.417, 19.767], [4.675, 9.417, 15.171], [5.249, 3.542, 17.509], [9.625, 2.818, 16.933], [1.816, 4.001, 19.827], [0.318, 8.261, 21.519], [7.326, 7.015, 23.112], [0.676, 9.04, 18.82], [7.328, 8.26, 21.522], [1.236, 8.035, 13.042], [0.176, 1.838, 18.319], [1.781, 9.212, 14.861], [8.429, 7.352, 19.54], [3.072, 4.326, 12.835], [5.114, 4.026, 14.581], [9.153, 5.642, 15.12], [7.823, 8.47, 13.26], [2.937, 6.926, 14.067], [5.849, 1.436, 14.887], [2.474, 4.806, 15.15], [5.075, 6.197, 13.473], [10.35, 9.604, 16.951], [2.399, 9.838, 17.328], [4.748, 2.61, 12.762], [3.699, 2.404, 10.79], [9.443, 1.065, 10.738], [8.309, 3.163, 15.124], [0.136, 7.112, 18.767], [8.912, 1.333, 13.914]]}, "notes_on_the_results": {"known_limit": "Where our DFT code holds a lanthanide's 4f shell in the core, it uses pslibrary's PAW files with an added f projector. That projector was set by agreement with VASP, so a repeat in VASP isn't wholly independent. "}, "run_times": ["melt and quench of 2 cells with the learned potential PET-MAD, 64 runs (164 atoms): 2,072 to 5,028 s each on 4 vCPUs (AMD EPYC, Intel Xeon).", "r²SCAN relaxation in our DFT code, 128 runs (164 atoms): 156 to 1,005 s each on 16 vCPUs (AMD EPYC, Intel Xeon).", "HSE06 single point in our DFT code, 4 runs (164 atoms): 430 to 716 s each on 16 vCPUs (AMD EPYC, Intel Xeon)."]}